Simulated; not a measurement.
{"formula": "GaN", "space_group": "P6_3mc", "property": "the electronic and static permittivities, Born charges and optical vibrations at Γ", "method": {"name": "a repeat of the dielectric response, starting from the crystal as relaxed in r²SCAN", "program": "VASP 6.6.1", "run_in": "r²SCAN", "the_first_calculation_was_run_in": "r²SCAN", "as_run": ["VASP calculated the response to a field from finite fields, and the vibrations at Γ from displacements in r²SCAN, for the crystal as our DFT code relaxed it."], "by_quantity": ["birefringence: r²SCAN, of the electrons alone, at long wavelengths; in size", "refractive index: r²SCAN, of the electrons alone, at long wavelengths"], "the_first_calculation_in_general": "Perturbation theory gives the electronic permittivity and, except in most magnets, the Born charges. Where it can't take the ground state's functional, another stands in. Harmonic vibrations give the ions' part. Against measurements, r²SCAN's electronic permittivity was typically 5% off (HSE06's 2%), at worst 31% high or 66% low, and the top frequency 3%. Across 120 crystals, r²SCAN's static permittivity was typically 4% off below 20, and 21% above. Our DFT code gives the electrons' response and force constants. A repeat uses VASP. Our own scripts take slopes where runs give only forces or Berry phases, impose symmetry and sum rules, find the modes, and apply Gonze and Lee's formulas.", "caveats": ["VASP's response to a field is on a fixed k-mesh, and unlike our DFT code's has no test of its own error."]}, "notes": ["VASP calculated the response to a field from finite fields, and the vibrations at Γ from displacements in r²SCAN, for the crystal as our DFT code relaxed it.", "VASP's response to a field is on a fixed k-mesh, and unlike our DFT code's has no test of its own error. We set its finite fields up to 2.5 times as strong as those from which VASP warns of tunnelling."], "structure": {"cell": {"a": 3.183, "c": 5.183}, "sites": [["Ga", "2b", "1/3", "2/3", 0], ["N", "2b", "1/3", "2/3", 0.3769]], "relaxed_in": "r²SCAN", "starting_structure": "a calculated one from the Materials Project"}, "values": {"electronic_permittivity": 5.4, "static_permittivity": 9.8, "refractive_index": 2.324, "birefringence": 0.036, "lowest_optical_vibration_at_Γ_in_cm⁻¹": 141, "highest_vibration_at_Γ_without_the_longitudinal_shift_in_cm⁻¹": 699, "highest_vibration_at_Γ_with_the_longitudinal_shift_in_cm⁻¹": 741}, "notes_on_the_results": {"notes": ["Electronic permittivity ε∞, with the ions held: 5.34 in the plane of a and b and 5.51 along c, with a mean of 5.40. Well below the gap and above the vibrations, the mean gives a refractive index of 2.324, and the birefringence is 0.036, with the higher index for a field along c.", "Born charges in e, as means over directions: Ga +2.68, N −2.68. For a shift and a field along c they are +2.76 and −2.76.", "Static permittivity, with the ions free and the cell held: 9.51 in the plane of a and b and 10.5 along c, with a mean of 9.84. Of the 4.44 that the ions add to the mean, 2.78 comes from the vibration at 556 cm⁻¹ (kinetic energy 83% N and 17% Ga) and 1.66 from that at 533 cm⁻¹ (83% N and 17% Ga). The polar vibrations' mean frequency, weighted by what each adds and taken over inverse squares, is 547 cm⁻¹.", "Optical vibrations at Γ, without the longitudinal shift, in cm⁻¹: 141 (×2), 336, 533*, 556* (×2), 566 (×2), 699. Those marked * are infrared-active. The lowest one's kinetic energy is 88% Ga and 12% N, and the highest one's 100% N. With the field that a long polar wave brings, the highest frequency in any direction is 741 cm⁻¹, and that vibration's kinetic energy is 83% N and 17% Ga."]}, "run_times": {"this_calculation": ["VASP, r²SCAN finite-field permittivity and Born charges with their ground state (4 atoms, 486 k-points): 30 min on 16 vCPUs (AMD EPYC).", "VASP, r²SCAN forces in one displaced cell for Γ phonons, 4 runs (4 atoms, 486 k-points): 28 to 47 s each on 16 vCPUs, summing to 2.4 min.", "Together these used 8.8 vCPU-hours."]}}